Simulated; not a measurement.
{"material": "amorphous Si₀.₈La₀.₂O₁.₉ on monolayer MoTe₂", "family": "amorphous insulators on monolayer channels", "design": {"channel": "MoTe2", "host": "Si", "guest": "La", "share": 0.2, "nitrogen": 0}, "what": "one cell of amorphous Si₀.₈La₀.₂O₁.₉", "formula": "La8O76Si32", "method": "Quenched from the melt with the learned potential PET-MAD, which also gave the vibrations, and relaxed with its cell in r²SCAN (our DFT code). The gap with vibrations is from one snapshot, so its difference from the gap at rest is noisy. A gap is at Γ. It passes over one filled level for every 20 anions, and up to as many empty ones that are spread over fewer than ten atoms. The optical permittivity is from r²SCAN in VASP.", "check_against_measurements": {"summary": "This method failed its check, against 20 barriers for holes by photoemission on MoS₂ and WS₂ of one or more layers. A change of insulator was 1.31 eV off (root mean square), where 0.5 was allowed and predicting no change gives 1.28. The values were 1.0 eV off, and the worst, one each of TiO₂ and ZnO, 2.5 eV. Three changes of channel on silica were 0.95 eV off, against 0.57. Six conduction edges by internal photoemission were from 0.4 eV too low to 1.4 eV too high. These figures are from before hydrogen was tethered to the anions in the melt. The channel's gap, which the barrier for electrons subtracts, is unchecked, as are the density, the permittivity and the bonds.", "properties": {}}, "caveats": ["By our own rule, a cell is partly crystallised if its cations' strongest Bragg peak is over half a perfect crystal's. Glassy ones have 0.15 to 0.4 of it, and some lie between.", "The hybrid's gaps of these glasses can miss those of real films by about 2 eV either way. Silica's is 9.9 eV against a measured 8.9 (Afanas'ev and Stesmans, 2000)."], "quench_ps": 13.8, "partly_crystallised": false, "density_g_cm3": 3.139, "optical_permittivity_zz": 2.506, "gap_ev": {"r2scan": 4.523, "hse06": 6.165, "dielectric_dependent_pbe0": 8.392, "dielectric_dependent_pbe0_with_vibrations": 8.2}, "cations": {"La": {"anions_around": 7.25, "median_bond_angstrom": 2.586}, "Si": {"anions_around": 4.0, "median_bond_angstrom": 1.627}}, "largest_force_left_ev_angstrom": 0.032, "structure_from_learned_potential": {"lattice_angstrom": [[12.012, 0.0, 0.0], [0.0, 12.012, 0.0], [0.0, 0.0, 12.012]], "sites_fractional": [["O", 0.9256, 0.2051, 0.653], ["Si", 0.1966, 0.5463, 0.209], ["O", 0.415, 0.1567, 0.4491], ["Si", 0.9153, 0.3468, 0.0571], ["Si", 0.1077, 0.1013, 0.29], ["O", 0.8635, 0.4388, 0.5837], ["O", 0.7437, 0.3417, 0.8113], ["Si", 0.7827, 0.3754, 0.5001], ["La", 0.8882, 0.6392, 0.6103], ["O", 0.5205, 0.0848, 0.0723], ["O", 0.5496, 0.5628, 0.3166], ["O", 0.0564, 0.7526, 0.3646], ["O", 0.3785, 0.3139, 0.8348], ["O", 0.2396, 0.414, 0.6849], ["Si", 0.4066, 0.0041, 0.0907], ["O", 0.8044, 0.7978, 0.1732], ["O", 0.8072, 0.837, 0.9251], ["Si", 0.9008, 0.244, 0.2968], ["O", 0.9251, 0.0059, 0.7589], ["O", 0.1313, 0.8426, 0.1802], ["O", 0.4619, 0.4483, 0.4793], ["Si", 0.1608, 0.6621, 0.6532], ["O", 0.831, 0.9684, 0.3751], ["Si", 0.1597, 0.3829, 0.0187], ["O", 0.076, 0.9793, 0.3381], ["O", 0.2413, 0.9744, 0.7275], ["Si", 0.6949, 0.2651, 0.7117], ["La", 0.3958, 0.7532, 0.2925], ["O", 0.2083, 0.4321, 0.1359], ["Si", 0.6101, 0.7757, 0.5045], ["O", 0.3984, 0.9153, 0.9899], ["La", 0.0757, 0.9122, 0.821], ["Si", 0.3462, 0.7904, 0.0013], ["O", 0.2276, 0.6592, 0.7743], ["O", 0.1575, 0.1879, 0.7176], ["Si", 0.5418, 0.811, 0.716], ["O", 0.103, 0.1049, 0.1571], ["O", 0.0718, 0.565, 0.6307], ["O", 0.9548, 0.6442, 0.2076], ["O", 0.3777, 0.1469, 0.6884], ["Si", 0.1267, 0.856, 0.316], ["O", 0.6065, 0.7643, 0.2522], ["Si", 0.8606, 0.0943, 0.6863], ["O", 0.66, 0.2245, 0.9773], ["Si", 0.2789, 0.1708, 0.4555], ["O", 0.3082, 0.0964, 0.0822], ["Si", 0.1209, 0.7602, 0.0739], ["Si", 0.6791, 0.8747, 0.9304], ["O", 0.8511, 0.3087, 0.403], ["O", 0.2402, 0.0727, 0.5434], ["O", 0.3965, 0.7064, 0.9119], ["O", 0.8144, 0.1491, 0.2532], ["Si", 0.36, 0.6524, 0.7967], ["Si", 0.8928, 0.7296, 0.9323], ["O", 0.4819, 0.7864, 0.4707], ["O", 0.1351, 0.0383, 0.9491], ["O", 0.2469, 0.8516, 0.3773], ["O", 0.7939, 0.4056, 0.0233], ["O", 0.8008, 0.0349, 0.5758], ["Si", 0.0041, 0.6303, 0.3341], ["O", 0.6291, 0.743, 0.6353], ["O", 0.5055, 0.9282, 0.6608], ["O", 0.8711, 0.8205, 0.5467], ["O", 0.0259, 0.411, 0.0176], ["O", 0.626, 0.8378, 0.0496], ["O", 0.3038, 0.5723, 0.2851], ["O", 0.4232, 0.9625, 0.2157], ["O", 0.2175, 0.4375, 0.9093], ["O", 0.6682, 0.8986, 0.4907], ["Si", 0.5564, 0.4406, 0.3856], ["Si", 0.6538, 0.646, 0.3088], ["Si", 0.5905, 0.1103, 0.9593], ["O", 0.1554, 0.6372, 0.116], ["O", 0.2334, 0.1357, 0.3312], ["O", 0.9242, 0.6925, 0.8107], ["O", 0.1025, 0.5362, 0.3105], ["O", 0.1193, 0.7909, 0.6485], ["O", 0.7452, 0.5966, 0.2252], ["La", 0.2978, 0.8566, 0.5715], ["Si", 0.6799, 0.8477, 0.1716], ["Si", 0.2466, 0.0997, 0.6806], ["Si", 0.1776, 0.1184, 0.0436], ["O", 0.9234, 0.3222, 0.189], ["O", 0.6833, 0.4438, 0.4376], ["O", 0.2611, 0.657, 0.5593], ["O", 0.0173, 0.1896, 0.339], ["O", 0.6022, 0.8203, 0.8348], ["O", 0.6847, 0.9754, 0.2116], ["O", 0.3703, 0.7378, 0.1178], ["O", 0.0065, 0.7761, 0.0003], ["O", 0.3933, 0.5231, 0.7946], ["O", 0.8372, 0.6426, 0.0217], ["O", 0.2112, 0.802, 0.9803], ["Si", 0.7454, 0.0482, 0.3091], ["La", 0.0632, 0.3286, 0.628], ["La", 0.5753, 0.0798, 0.5645], ["Si", 0.8062, 0.9222, 0.5003], ["O", 0.6859, 0.6867, 0.4341], ["O", 0.7344, 0.1378, 0.737], ["O", 0.5381, 0.338, 0.3018], ["O", 0.558, 0.2585, 0.7108], ["O", 0.7123, 0.2854, 0.5796], ["O", 0.4952, 0.1273, 0.8669], ["O", 0.2232, 0.2885, 0.4875], ["Si", 0.7651, 0.3006, 0.9399], ["La", 0.4889, 0.1643, 0.2699], ["O", 0.6418, 0.1007, 0.3797], ["O", 0.92, 0.5944, 0.4262], ["La", 0.2829, 0.4812, 0.4795], ["Si", 0.8364, 0.667, 0.1539], ["Si", 0.448, 0.2165, 0.7796], ["Si", 0.3011, 0.4217, 0.8023], ["O", 0.8852, 0.2408, 0.9715], ["O", 0.4271, 0.7355, 0.7106], ["O", 0.6711, 0.0091, 0.9265], ["O", 0.1758, 0.2506, 0.014]]}, "structure_after_r2scan": {"lattice_angstrom": [[11.895, 0.024, -0.313], [0.024, 11.828, -0.018], [-0.313, -0.018, 12.138]], "sites_fractional": [["O", 0.9128, 0.2166, 0.6676], ["Si", 0.2041, 0.5358, 0.2109], ["O", 0.4055, 0.1617, 0.4537], ["Si", 0.9144, 0.3525, 0.0663], ["Si", 0.0983, 0.1007, 0.2814], ["O", 0.8535, 0.4517, 0.5876], ["O", 0.7387, 0.3419, 0.8165], ["Si", 0.7778, 0.3784, 0.5034], ["La", 0.8977, 0.6522, 0.6064], ["O", 0.5149, 0.0926, 0.0751], ["O", 0.5472, 0.5708, 0.3112], ["O", 0.068, 0.745, 0.3463], ["O", 0.3794, 0.3056, 0.8455], ["O", 0.2458, 0.411, 0.6916], ["Si", 0.4067, 0.0043, 0.0922], ["O", 0.8105, 0.7962, 0.1789], ["O", 0.8164, 0.8481, 0.9334], ["Si", 0.8923, 0.253, 0.3013], ["O", 0.9187, 0.0036, 0.7546], ["O", 0.1661, 0.8371, 0.1794], ["O", 0.4675, 0.4593, 0.4797], ["Si", 0.1598, 0.6524, 0.6586], ["O", 0.8232, 0.9876, 0.3716], ["Si", 0.1616, 0.3794, 0.0183], ["O", 0.0722, 0.9728, 0.3192], ["O", 0.237, 0.9635, 0.7228], ["Si", 0.6879, 0.2681, 0.7132], ["La", 0.3979, 0.7575, 0.2865], ["O", 0.2196, 0.4205, 0.1376], ["Si", 0.6174, 0.7737, 0.5001], ["O", 0.3963, 0.9158, 0.9926], ["La", 0.0697, 0.9021, 0.8155], ["Si", 0.3579, 0.7839, 0.9998], ["O", 0.2433, 0.6646, 0.7711], ["O", 0.1489, 0.1782, 0.7142], ["Si", 0.5534, 0.8093, 0.709], ["O", 0.0947, 0.1139, 0.1503], ["O", 0.0707, 0.5513, 0.6499], ["O", 0.9523, 0.623, 0.207], ["O", 0.3702, 0.1428, 0.6892], ["Si", 0.1368, 0.8532, 0.3097], ["O", 0.6111, 0.7715, 0.2512], ["Si", 0.853, 0.099, 0.6876], ["O", 0.6516, 0.2351, 0.9824], ["Si", 0.2682, 0.1684, 0.459], ["O", 0.3034, 0.0955, 0.0924], ["Si", 0.1356, 0.754, 0.0744], ["Si", 0.6856, 0.8808, 0.9338], ["O", 0.857, 0.3104, 0.4163], ["O", 0.2325, 0.0661, 0.541], ["O", 0.4171, 0.7183, 0.9041], ["O", 0.7924, 0.1706, 0.2528], ["Si", 0.3771, 0.6501, 0.7968], ["Si", 0.8981, 0.7359, 0.9398], ["O", 0.4858, 0.7737, 0.4677], ["O", 0.1335, 0.025, 0.9527], ["O", 0.2532, 0.8554, 0.3846], ["O", 0.7938, 0.4156, 0.025], ["O", 0.7951, 0.0466, 0.5701], ["Si", 0.0134, 0.619, 0.3302], ["O", 0.6452, 0.7469, 0.6313], ["O", 0.5031, 0.9226, 0.65], ["O", 0.8781, 0.8337, 0.5354], ["O", 0.0273, 0.4106, 0.0246], ["O", 0.6319, 0.8314, 0.0447], ["O", 0.3111, 0.5692, 0.2896], ["O", 0.4266, 0.9592, 0.2151], ["O", 0.2184, 0.4372, 0.9128], ["O", 0.6666, 0.9017, 0.4824], ["Si", 0.5494, 0.4481, 0.3799], ["Si", 0.6565, 0.6488, 0.3045], ["Si", 0.5883, 0.115, 0.9676], ["O", 0.158, 0.6272, 0.1187], ["O", 0.2252, 0.1366, 0.3309], ["O", 0.9326, 0.7075, 0.8187], ["O", 0.1111, 0.5215, 0.308], ["O", 0.1011, 0.7754, 0.6483], ["O", 0.7402, 0.5953, 0.2187], ["La", 0.3003, 0.8461, 0.5749], ["Si", 0.6845, 0.8493, 0.1688], ["Si", 0.24, 0.0916, 0.6779], ["Si", 0.1719, 0.1145, 0.0423], ["O", 0.9203, 0.3357, 0.1989], ["O", 0.6815, 0.4396, 0.4244], ["O", 0.2504, 0.6486, 0.5606], ["O", 0.0066, 0.1828, 0.3344], ["O", 0.6145, 0.831, 0.8279], ["O", 0.6854, 0.9808, 0.2001], ["O", 0.3901, 0.7228, 0.111], ["O", 0.0129, 0.7774, 0.0139], ["O", 0.402, 0.5175, 0.8116], ["O", 0.8363, 0.6465, 0.0198], ["O", 0.2199, 0.7843, 0.9773], ["Si", 0.7299, 0.0616, 0.3015], ["La", 0.058, 0.334, 0.6368], ["La", 0.5729, 0.0829, 0.557], ["Si", 0.8046, 0.9344, 0.4922], ["O", 0.6955, 0.6858, 0.4311], ["O", 0.7247, 0.136, 0.7336], ["O", 0.5127, 0.3476, 0.2969], ["O", 0.5495, 0.2603, 0.711], ["O", 0.7027, 0.2934, 0.5827], ["O", 0.4975, 0.119, 0.8651], ["O", 0.212, 0.2868, 0.4913], ["Si", 0.7598, 0.3062, 0.9464], ["La", 0.4526, 0.1754, 0.268], ["O", 0.6219, 0.1044, 0.3677], ["O", 0.9423, 0.5912, 0.4309], ["La", 0.2853, 0.4761, 0.4796], ["Si", 0.8351, 0.6627, 0.1523], ["Si", 0.4455, 0.2115, 0.7806], ["Si", 0.3051, 0.4181, 0.812], ["O", 0.8793, 0.242, 0.9855], ["O", 0.4468, 0.7193, 0.7047], ["O", 0.6767, 0.0166, 0.9438], ["O", 0.173, 0.2456, 0.0027]]}, "run_times": ["r²SCAN and HSE06 on the channel in our DFT code, 2 runs (3 to 12 atoms): 17 to 235 s each on 16 vCPUs (AMD EPYC, Intel Xeon).", "melt, quench and vibrations of the glass with PET-MAD, 6 runs (116 atoms): 2,178 to 2,872 s each on 4 vCPUs (AMD EPYC).", "r²SCAN relaxation of the glass in our DFT code, 6 runs (116 atoms): 149 to 492 s each on 16 vCPUs (AMD EPYC).", "levels of the glass in our DFT code, once with HSE06 and twice with dielectric-dependent PBE0, 6 runs (116 atoms): 288 to 485 s each on 16 vCPUs (AMD EPYC, Intel Xeon).", "melt and quench of the film with PET-MAD, 16 runs (157 atoms): 2,256 to 3,420 s each on 4 vCPUs (AMD EPYC).", "relaxation of the sheet on the film with PET-MAD and D3, 16 runs (193 atoms): 603 to 2,028 s each on 4 vCPUs (AMD EPYC).", "r²SCAN+rVV10 relaxation of the stack in our DFT code, 16 runs (193 atoms): 109 to 345 s each on 16 vCPUs (AMD EPYC, Intel Xeon)."]}